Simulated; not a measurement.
{"formula": "MgCl2·H2O", "space_group": "Pnma", "property": "band gap under pressure", "method": {"name": "r²SCAN+rVV10, from cells of slightly less and more volume with the shape and atoms relaxed, at 0 K", "program": "dft", "known_error": "In our tests of r²SCAN on nine mostly stiff crystals without moments, the gap's dE/d ln V was on average 1.0 eV from the measured one and its dE/dP 7 meV per GPa, though a soft crystal's error per GPa can be many times that."}, "notes": ["Its molecules, chains or layers are only weakly bound to one another, so the modulus, and any slope per GPa, is rough.", "The remaining notes are on the crystal's structure and ground state.", "The gap in r²SCAN+rVV10 is typically 20 to 30% too narrow, by our tests."], "structure": {"cell": {"a": 8.827, "b": 3.61, "c": 11.238}, "sites": [["Mg", "4c", 0.1839, 0.25, 0.0216], ["O", "4c", 0.3357, 0.25, 0.1531], ["H", "4c", 0.3106, 0.25, 0.2373], ["H", "4c", 0.4452, 0.25, 0.1447], ["Cl", "4c", 0.1873, 0.25, 0.4098], ["Cl", "4c", 0.4672, 0.25, 0.627]], "relaxed_in": "r²SCAN+rVV10", "starting_structure": "a measured one from the Crystallography Open Database"}, "values": {"gap_slope_with_pressure_meV_per_GPa": 130, "gap_slope_with_log_volume_eV": -3.57, "least_direct_gap_slope_with_log_volume_eV": -3.57, "hydrostatic_bulk_modulus_GPa": 27.4}, "ground_state": {"method": "r²SCAN+rVV10", "program": "dft", "energy_above_hull_meV_per_atom": 0, "band_gap_eV": 6.31, "magnetic_order": "none"}, "notes_on_the_results": {"notes": ["With 2% less and more volume (steps of 0.02 in ln V), and the shape and atoms relaxed, the pressure changes by +0.58 and −0.51 GPa, which is a bulk modulus of 27.4 GPa. Each 1% of volume changes a by 0.27%, b by 0.30% and c by 0.43%.", "The r²SCAN+rVV10 gap changes by +72 meV when squeezed and by −71 meV when stretched, so dE/d ln V is −3.57 eV and dE/dP is 130.0 meV per GPa.", "The gap stays direct, so the least direct gap has nearly the same slope."]}, "run_times": {"this_property": ["r²SCAN+rVV10 relaxation in a fixed cell, 6 runs (24 atoms, 120 k-points): from 13 s (1 step) to 40 s (5 steps) on 16 vCPUs, summing to 2.4 min.", "r²SCAN+rVV10 single point with band energies, 3 runs (24 atoms, 32 k-points, bands at 39 k-points): 8 to 9 s each on 16 vCPUs (AMD EPYC), summing to 25 s.", "Together these used 46 vCPU-minutes."]}}